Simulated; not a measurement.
{"formula": "Mg2InSbN4", "space_group": "Pmn2_1", "property": "point defect", "of": {"defect": "C on N's site", "site": ["N", "2a", 0, 0.349, 0.1022]}, "method": {"name": "r²SCAN supercell at one k-point, searched from several starting structures in PBEsol, relaxed in VASP, given its energies by single points in our DFT code, corrected for its size, and set against HSE06's band edges", "program": "VASP 6.6.1 for the supercells' structures, with our DFT code for their energies, our DFT code for the band edges and the permittivity, and pydefect 0.10.1 for the correction", "known_error": "Twenty-four acceptors' levels were 0.26 eV from measured ones on average, and mostly too deep; formation energies were 0.5 eV off for Schottky and Frenkel pairs, nearly all in halides, and a like calculation of neutral oxygen vacancies was 0.8 eV off. All those tests but the oxygen vacancies' had VASP's energies for the supercells, and not our DFT code's. The cells weren't relaxed again in our DFT code, which would usually change the energies only slightly. A capture's relaxation and emission peak are more sensitive to that."}, "notes": ["The remaining notes are on the crystal's structure and ground state.", "The gap in r²SCAN is typically 20 to 30% too narrow, by our tests."], "caution": "Some of these results are doubtful; see the notes after them.", "structure": {"cell": {"a": 6.831, "b": 5.943, "c": 5.486}, "sites": [["Mg", "4b", 0.2492, 0.167, 0], ["In", "2a", 0, 0.3351, 0.4989], ["Sb", "2a", 0, 0.6701, 0.9952], ["N", "2a", 0, 0.349, 0.1022], ["N", "2a", 0, 0.6779, 0.632], ["N", "4b", 0.2355, 0.8337, 0.1177]], "relaxed_in": "r²SCAN", "starting_structure": "a calculated one from the Alexandria database"}, "values": {"host_band_gap_eV": 2.24, "stable_charges": null, "transition_levels": [{"charges": "+3/+2", "above_valence_band_eV": null, "below_conduction_band_eV": null}, {"charges": "+2/+1", "above_valence_band_eV": null, "below_conduction_band_eV": null}, {"charges": "+1/0", "above_valence_band_eV": null, "below_conduction_band_eV": null}, {"charges": "0/-1", "above_valence_band_eV": 1.83, "below_conduction_band_eV": 0.41}], "formation_energy_with_fermi_level_at_valence_band_top_eV": {"+3": null, "+2": null, "+1": null, "0": 4.96, "-1": 6.79}, "formation_energy_with_fermi_level_in_mid_gap_eV": null, "growth_for_these_energies": {"chemical_potentials_from_elements_at_0_K_eV": {"C": -1.48, "N": 0.0}, "in_equilibrium_with": ["solid Mg₃N₂ from the Materials Project", "solid MgCN₂ from the Materials Project"]}, "unpaired_electrons": {"+3": null, "+2": null, "+1": 0, "0": 1, "-1": 0}, "capture_of_a_carrier": {"charge_before": -1, "captures": "hole", "zero_phonon_line_eV": 1.83, "relaxation_energy_eV": 0.48, "mean_phonon_energy_meV": 51, "huang_rhys_factor": null, "classical_barrier_to_nonradiative_capture_eV": null, "emission_peak_if_radiative_eV": 1.35, "emission_width_at_300_K_eV": 0.42}}, "ground_state": {"method": "r²SCAN", "program": "our DFT code", "energy_above_hull_meV_per_atom": 7, "magnetic_order": "none"}, "notes_on_the_results": {"notes": ["Charges from +3 to −1 were calculated, in a supercell of 64 atoms whose images lie 10.6 Å apart. There, at one mean-value k-point, away from Γ, VASP relaxed 20 defect structures with PBEsol, and then, with r²SCAN, the best at each charge that the defect held. A relaxation stops, often at its first step in the second functional, once it is predicted to gain under 4 meV more in the first or 8 meV in the second, and that gain is counted. One that runs out of steps may have up to 50 meV left. The size correction (after Kumagai and Oba) uses a static permittivity of 8.4 to 10.4 by axis. Of three sites it is on the one that is lowest at a charge of −1, by 0.02 and 0.13 eV in PBEsol. Its other charges were started only there, and on another site its levels may differ.", "Aligned by the mean electrostatic potential, HSE06's valence-band top lies 0.54 eV below r²SCAN's, and its conduction-band bottom 0.16 eV above r²SCAN's, whose gap is 1.55 eV with the supercell's settings. These values leave out spin–orbit coupling, which hardly changes the ground state's gap. Unless it is said below, a deep level stays put while those edges move, so its depth changes by that edge's shift.", "The formation energies and levels are from single points in our DFT code with r²SCAN, at the same k-point, on the structures that VASP relaxed: the perfect cell's and the defect's at charges of +3, +2, +1, 0 and −1. The elements' energies are our DFT code's too, as the chemical potentials are. The structures, the spins, the orbitals that decide which states count and the relaxation that follows a capture are VASP's. So are r²SCAN's own gap and band edges above.", "At a charge of −1, it has 1 Sb at 2.02 Å, 2 Mg at 2.11 Å and 1 In at 2.16 Å, where N had 1 Sb at 2.00 Å, 2 Mg at 2.09 Å and 1 In at 2.18 Å. At a charge of 0, with one unpaired electron and 61% of the atoms' spin on one C, it has 1 Sb at 2.07 Å, 2 Mg at 2.19 Å and 1 In at 2.19 Å, where N had 1 Sb at 2.00 Å, 2 Mg at 2.09 Å and 1 In at 2.18 Å. At a charge of +2, with one unpaired electron and 53% of the atoms' spin on one N and one Sb, it has 1 N at 1.20 Å, where N had 1 Sb at 2.00 Å, 2 Mg at 2.09 Å and 1 In at 2.18 Å (of which 2 Mg are now 3.82 Å away, 1 In is now 5.09 Å away and 1 Sb is now 2.32 Å away), and lies 2.8 Å off the site, and one N atom has moved 0.7 Å away from the defect's site. At a charge of +3, it has 1 N at 1.18 Å, where N had 1 Sb at 2.00 Å, 2 Mg at 2.09 Å and 1 In at 2.18 Å (of which 2 Mg are now 3.70 Å away, 1 In is now 5.00 Å away and 1 Sb is now 2.30 Å away), and lies 2.6 Å off the site, and one Sb atom has moved 0.8 Å off its site.", "By these energies the crystal can't form from N₂ at 1000 K and 1 bar (−1.03 eV for N), so, of the growths that its competing phases allow, the one that needs the least of that gas is taken, whether or not it is the best. These energies put the crystal 1 meV per atom above its competing phases of other formulas, which is within the functional's error, so it is taken as level with them, which narrows the chemical potentials' range or fixes them.", "At a charge of −1 the defect can capture a hole from the valence-band top, which frees 1.83 eV. The atoms then move, by 1.8 amu^½ Å in mass-weighted distance, and give 0.48 eV to phonons, so the emission peaks at 1.35 eV. Of that relaxation, 0.15 eV is the correction for the cell's size, mostly for the ions' polarisation beyond it. The motion and its forces are only those within the cell. By the forces that set off that motion, the phonons' mean energy is 51 meV. That makes the band 0.37 eV wide at half its height in the cold, and 0.42 eV at 300 K. The classical barrier to capture and the Huang–Rhys factor are too sensitive to the small forces that were left on the initial structure to be given. Any error in HSE06's gap passes into these energies. Stiff modes rule the phonons' mean energy, so a Huang–Rhys factor made from it would be a lower bound. In our tests in GaN, this method's emission peaks were 0.15 to 0.9 eV too low.", "Where this defect's charge is +3 or +2, an atom has left its site, or a carrier lies some way off, so the defect has no clear centre. The size correction's point charge is then put at whichever of several places, among the defect's parts, makes the correction largest. One point charge describes so extended a defect only roughly, so those energies and their levels are less sure.", "The closed shell at a charge of +1 came out unstable beside a stable open one, from whose structure it wasn't started. So a lower form or spin of it may have been missed, and its energy and levels aren't settled. That charge may be the lowest in mid-gap, so the energy there isn't settled.", "These numbers aren't settled, and are only for information. With the Fermi level at the valence-band top, the formation energy came out at 4.02 eV at a charge of +1.", "The size correction reaches 2.0 eV, so the energy at a charge of +3 is less sure. Its structure at a charge of +1 isn't described here, and may differ by bonds that are broken or made. At a charge of +2 and +3 it has moved so far that it is really an interstitial beside a vacancy. Only the nearest neighbours are listed, so longer bonds may be left out.", "With two or more holes, this defect may have a lower structure than the search found, since the atoms around it can then bond or move in more ways than were tried. So the values that this is likeliest to change aren't given, and the others are for the structures that were found."]}, "run_times": {"this_property": ["Our DFT code, r²SCAN single point, 7 runs: from 11 s (16 atoms, 48 k-points) to 91 s (64 atoms, 1 k-point, spin-polarised, charged cell) on 4 vCPUs, summing to 5.7 min.", "Our DFT code, HSE06 single point (16 atoms, 54 k-points): 61 s on 16 vCPUs (AMD EPYC).", "Our DFT code, r²SCAN single point with band energies (16 atoms, 108 k-points, bands at 4 k-points): 18 s on 4 vCPUs (AMD EPYC).", "Our DFT code, r²SCAN DFPT Γ-point phonons, permittivity and Born charges with their ground state (16 atoms, 72 k-points, 336-point k-mesh for the density and further k-points of its own for the field's response): 2.9 min on 16 vCPUs (AMD EPYC).", "pydefect, finite-size charge corrections, 22 runs: 2 to 3 s each on 4 vCPUs, summing to 57 s.", "Its runs, timed or not, include those on the perfect crystal, and any on an element, but not those behind its hull of competing phases."]}}